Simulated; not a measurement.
{"formula": "ZnSe", "crystal": "ZnSe", "space_group": "F-43m", "property": "how much a point defect lowers the lattice thermal conductivity", "of": {"defect": "In on Zn's site", "site": "4a (0, 0, 0)", "charge": 1, "unpaired_electrons": 0, "guest's_distance_from_that_site_in_r²SCAN_Å": 0.0, "masses_amu": {"In": 114.8, "Zn": 65.4}, "1e20_per_cm3_as_percent_of_the_atoms": 0.23}, "series": ["Defects on Zn's site in ZnSe, at a charge of +1, as scatterers of heat", "In on Zn's site in ZnSe, at each charge, as a scatterer of heat", "In on Zn's site in different crystals, at a charge of +1, as a scatterer of heat"], "method": {"programs": "VASP 6.6.1 for the forces, phono3py 4.13 for three-phonon scattering and the Boltzmann equation, FourPhonon 1.3 for four-phonon scattering, and our own scripts for the sum over the three lowest branches, isotope scattering (by Tamura's formula), relaxations, force constants and T-matrix", "steps": ["The defect's spin and starting structure were taken from a separate search of ours in VASP, among several structures. By that search's energies in r²SCAN, set against HSE06's band edges, this is its stable charge for Fermi levels from 0 to 2.4 eV above the valence-band top, in a gap of 2.42 eV.", "It was relaxed in r²SCAN in supercells of 64 and 216 sites, and from r²SCAN's structure in HSE06 and in PBEsol in 64, each at that method's own lattice constants, in a uniform background charge. Since one k-point can distort a defect in the small supercell, r²SCAN relaxed it there with 4 symmetric ones, and the force that one alone then leaves was taken out of the other two methods' relaxations. Its distances and stretching constants are given for the large supercell in r²SCAN, and for the small one in the other two.", "In each of those, force constants were calculated for the guest and its first neighbours, and for any far-moved or spin-bearing atoms and their neighbours, by moves of ±0.02 Å, with symmetry used for equivalent atoms. In r²SCAN's small supercell that was done for the nearest 17 atoms, out to about the second neighbours, and every method takes the outer ones' part from there. HSE06 and PBEsol take the change from the small supercell to the large one from r²SCAN. Further out, to about 11 Å, the change in the force constants comes from the defect's strain and the pure crystal's third-order constants.", "Each phonon's rate of scattering is the T-matrix's, which holds to all orders for one defect in an endless crystal (after Mingo and others, 2010). It's averaged over the defect's orientations, multiplied by the concentration, and added to the phonon's other rates. A rate that is given for a frequency is a weighted mean over the phonons within about 12% of it, each scaled to it as the fourth power (or within about 20% and as the square, for the pure crystal's). So near a sharp resonance it can be far from the rate at that very frequency. Mass and bonds interfere, so their separate parts don't add up to the whole. A resonance here is a frequency at which one scattering channel's phase shift rises through an odd multiple of π/2, where that channel scatters as strongly as it can. It may be sharp or very broad, and is counted only if the shift goes on by at least 0.1π before it falls back. The shifts are found with the crystal's spectrum smoothed over about 0.2% of its highest frequency, so a resonance that needs a sharper feature of that spectrum, such as a flat band's edge, isn't counted. In 200 tests on coarser grids of frequencies and wavevectors, 96% gave the same result within 3%. In the others the lowest resonance moved by up to 60%, or was found on only one grid.", "The pure crystal was relaxed in each method, at 0 K and with no thermal expansion. HSE06's was relaxed in r²SCAN with the hybrid's change in the forces and stress added, as found in a supercell of 64 atoms.", "Its harmonic force constants come from moving each atom by ±0.02 Å, in r²SCAN in a supercell of 216 atoms. HSE06's and PBEsol's are those, plus the method's own difference from r²SCAN in 64 atoms. Each supercell has one k-point, away from Γ, and a cutoff of 420 eV. The dipoles' long-range part has VASP's Born charges in PBEsol, and the electronic permittivity in r²SCAN from our DFT code. It's multiplied by 1.04 in HSE06 and 0.86 in PBEsol, as fitted to their distant force constants.", "Its third- and fourth-order constants were fitted to the forces in small, randomly shaken supercells, in r²SCAN and in PBEsol. HSE06 has no fit of its own. It takes r²SCAN's, with the third order multiplied by 0.97, the ratio of the two methods' cubic forces in one shaken supercell.", "The conductivity is the lattice's alone, with three-phonon, four-phonon and natural isotope scattering, and is a mean over directions unless one is named. Relaxation times were summed over a mesh of 29,791 wavevectors, except in the three lowest branches, which our own script summed over 6,000 distinct ones that crowd towards Γ. There the three- and four-phonon rates are interpolated, with the three-phonon ones near Γ calculated on meshes two and four times as fine. For longer waves than were calculated, both are taken to fall as the square of the frequency. What the full solution of the Boltzmann equation adds to the relaxation times' result was taken from a mesh of 9,261 wavevectors, and the tunnelling between branches was added."], "known_error": "This method missed our pass mark against measurements at 300 K. For 11 impurities that give few free carriers, r²SCAN's added thermal resistivity is typically off by a factor of 1.6, either way, where the mark was 1.5. The worst three are off by 2.5 to 3, and the conductivity itself typically by 22%. Of 21 pairs of their samples that differ clearly, 15 are in the right order. A twelfth impurity gave no result. It's much worse for dopants that give free carriers. For five in Si, 3C-SiC and GaN, the measured added resistivity is typically four times r²SCAN's, and can be far more, probably because the carriers' own scattering is left out. So these values aren't those of a crystal with that many free carriers. The change in the force constants is cut off beyond the nearest atoms, in every method alike. Against r²SCAN's own forces for a frozen sound wave, on ten dopants, that put the bonds' part of the scattering off by about 10% in the middle of the acoustic band, and by a typical factor of 1.5 (2.7 at worst) at the lowest frequencies tested, either way. Against published calculations of 12 defects, r²SCAN's added resistivity is within 40% for nine. For three shallow dopants it's about two to four times smaller than theirs, which we haven't explained."}, "results": {"r²SCAN": {"mean_conductivity_at_300_K_without_free_carriers_W_per_m_K": {"pure": 18.6, "1e17 per cm³": 18.6, "1e18 per cm³": 18.6, "1e19 per cm³": 18.3, "1e20 per cm³": 16.2, "1e21 per cm³": 10.1}, "defects_per_cm3_that_lower_it_by": {"a tenth": 7.2e+19, "half": "over 1e21"}, "with_1e20_defects_per_cm3": {"fall_at_300_K_percent": 13, "added_thermal_resistivity_at_300_K_m_K_per_kW": 7.9, "conductivity_at_300_K_with_part_of_the_scattering_W_per_m_K": {"the change of mass alone": 16.8, "the change of the bonds alone": 17.7}, "other_conductivities_W_per_m_K": {"at 200 K": {"pure": 30.1, "with_defects": 24.6}, "at 400 K": {"pure": 13.2, "with_defects": 11.9}, "at 600 K": {"pure": 8.05, "with_defects": 7.58}, "with boundaries that limit free paths to 20 nm, at 300 K": {"pure": 4.23, "with_defects": 3.83}, "with boundaries that limit free paths to 100 nm, at 300 K": {"pure": 8.59, "with_defects": 7.45}, "with boundaries that limit free paths to 1000 nm, at 300 K": {"pure": 14.4, "with_defects": 12.3}}, "below_which_half_of_the_heat_is_carried_by_relaxation_times_at_300_K": {"frequency_THz": {"pure": 1.4}, "free_path_nm": {"pure": 110}}, "mean_scattering_rates_of_phonons_at_300_K_per_ns": {"0.5 THz": {"by_the_defects": 0.019, "by_their_mass_alone": 0.011, "by_their_bonds_alone": 0.0076, "in_the_pure_crystal": 4.4}, "1 THz": {"by_the_defects": 0.56, "by_their_mass_alone": 0.31, "by_their_bonds_alone": 0.18, "in_the_pure_crystal": 9.2}, "1.5 THz": {"by_the_defects": 9.7, "by_their_mass_alone": 5.8, "by_their_bonds_alone": 1.6, "in_the_pure_crystal": 32}, "2 THz": {"by_the_defects": 34, "by_their_mass_alone": 18, "by_their_bonds_alone": 16, "in_the_pure_crystal": 72}}}, "lowest_resonance": "none up to 3.7 THz, below which over 90% of the pure crystal's heat is carried", "the_guest's_neighbours": [{"to": "4 Se", "distance_Å": 2.59, "stretching_constant_eV_per_Å2": 6.0}], "Zn's_neighbours_in_the_pure_crystal": [{"to": "4 Se", "distance_Å": 2.45, "stretching_constant_eV_per_Å2": 3.9}], "principal_stiffnesses_against_moving_that_atom_alone_eV_per_Å2": {"In": [9.3, 9.3, 9.3], "Zn in the pure crystal": [6.2, 6.2, 6.2]}}, "HSE06": {"mean_conductivity_at_300_K_without_free_carriers_W_per_m_K": {"pure": 17.9, "1e17 per cm³": 17.9, "1e18 per cm³": 17.8, "1e19 per cm³": 17.6, "1e20 per cm³": 15.7, "1e21 per cm³": 9.72}, "defects_per_cm3_that_lower_it_by": {"a tenth": 7.6e+19, "half": "over 1e21"}, "with_1e20_defects_per_cm3": {"fall_at_300_K_percent": 12, "added_thermal_resistivity_at_300_K_m_K_per_kW": 7.9, "conductivity_at_300_K_with_part_of_the_scattering_W_per_m_K": {"the change of mass alone": 16.1, "the change of the bonds alone": 17.0}, "other_conductivities_W_per_m_K": {"at 200 K": {"pure": 29.0, "with_defects": 23.8}, "at 400 K": {"pure": 12.7, "with_defects": 11.6}, "at 600 K": {"pure": 7.69, "with_defects": 7.27}, "with boundaries that limit free paths to 20 nm, at 300 K": {"pure": 4.2, "with_defects": 3.82}, "with boundaries that limit free paths to 100 nm, at 300 K": {"pure": 8.48, "with_defects": 7.41}, "with boundaries that limit free paths to 1000 nm, at 300 K": {"pure": 14.0, "with_defects": 12.1}}, "below_which_half_of_the_heat_is_carried_by_relaxation_times_at_300_K": {"frequency_THz": {"pure": 1.5}, "free_path_nm": {"pure": 100}}, "mean_scattering_rates_of_phonons_at_300_K_per_ns": {"0.5 THz": {"by_the_defects": 0.019, "by_their_mass_alone": 0.012, "by_their_bonds_alone": 0.007, "in_the_pure_crystal": 4.5}, "1 THz": {"by_the_defects": 0.52, "by_their_mass_alone": 0.32, "by_their_bonds_alone": 0.16, "in_the_pure_crystal": 9.8}, "1.5 THz": {"by_the_defects": 7.6, "by_their_mass_alone": 5.8, "by_their_bonds_alone": 1.3, "in_the_pure_crystal": 32}, "2 THz": {"by_the_defects": 32, "by_their_mass_alone": 19, "by_their_bonds_alone": 14, "in_the_pure_crystal": 69}}}, "lowest_resonance": "none up to 3.7 THz, below which over 90% of the pure crystal's heat is carried", "the_guest's_neighbours": [{"to": "4 Se", "distance_Å": 2.58, "stretching_constant_eV_per_Å2": 6.0}], "Zn's_neighbours_in_the_pure_crystal": [{"to": "4 Se", "distance_Å": 2.47, "stretching_constant_eV_per_Å2": 3.8}], "principal_stiffnesses_against_moving_that_atom_alone_eV_per_Å2": {"In": [9.4, 9.4, 9.4], "Zn in the pure crystal": [6.1, 6.1, 6.1]}}, "PBEsol": {"mean_conductivity_at_300_K_without_free_carriers_W_per_m_K": {"pure": 18.7, "1e17 per cm³": 18.7, "1e18 per cm³": 18.6, "1e19 per cm³": 18.4, "1e20 per cm³": 16.5, "1e21 per cm³": 10.5}, "defects_per_cm3_that_lower_it_by": {"a tenth": 8.4e+19, "half": "over 1e21"}, "with_1e20_defects_per_cm3": {"fall_at_300_K_percent": 11, "added_thermal_resistivity_at_300_K_m_K_per_kW": 6.9, "conductivity_at_300_K_with_part_of_the_scattering_W_per_m_K": {"the change of mass alone": 17.1, "the change of the bonds alone": 17.9}, "other_conductivities_W_per_m_K": {"at 200 K": {"pure": 30.5, "with_defects": 25.4}, "at 400 K": {"pure": 13.2, "with_defects": 12.1}, "at 600 K": {"pure": 7.96, "with_defects": 7.55}, "with boundaries that limit free paths to 20 nm, at 300 K": {"pure": 3.87, "with_defects": 3.56}, "with boundaries that limit free paths to 100 nm, at 300 K": {"pure": 7.84, "with_defects": 6.98}, "with boundaries that limit free paths to 1000 nm, at 300 K": {"pure": 13.8, "with_defects": 12.0}}, "below_which_half_of_the_heat_is_carried_by_relaxation_times_at_300_K": {"frequency_THz": {"pure": 1.2}, "free_path_nm": {"pure": 190}}, "mean_scattering_rates_of_phonons_at_300_K_per_ns": {"0.5 THz": {"by_the_defects": 0.023, "by_their_mass_alone": 0.012, "by_their_bonds_alone": 0.01, "in_the_pure_crystal": 3.9}, "1 THz": {"by_the_defects": 0.69, "by_their_mass_alone": 0.38, "by_their_bonds_alone": 0.22, "in_the_pure_crystal": 8.0}, "1.5 THz": {"by_the_defects": 14, "by_their_mass_alone": 8.7, "by_their_bonds_alone": 2.7, "in_the_pure_crystal": 42}, "2 THz": {"by_the_defects": 33, "by_their_mass_alone": 14, "by_their_bonds_alone": 21, "in_the_pure_crystal": 100}}}, "lowest_resonance": "none up to 3.6 THz, below which over 90% of the pure crystal's heat is carried", "the_guest's_neighbours": [{"to": "4 Se", "distance_Å": 2.58, "stretching_constant_eV_per_Å2": 5.9}], "Zn's_neighbours_in_the_pure_crystal": [{"to": "4 Se", "distance_Å": 2.44, "stretching_constant_eV_per_Å2": 4.1}], "principal_stiffnesses_against_moving_that_atom_alone_eV_per_Å2": {"In": [9.0, 9.0, 9.0], "Zn in the pure crystal": [6.3, 6.3, 6.3]}}}, "agreement": "At 300 K, 1e20 of these defects per cm³ lower the mean conductivity by 13% in r²SCAN, 12% in HSE06 and 11% in PBEsol. So the methods agree closely on the added resistivity, whose largest value is 1.14 times the smallest. Beside that of the Zn that it replaces, the guest's mean stiffness is 50% higher in r²SCAN, 54% higher in HSE06 and 42% higher in PBEsol. In every method the change of mass alone scatters more than that of the bonds. None of them has a resonance in the range that was searched.", "structure": {"host": {"cell_in_Å": {"r²SCAN": {"a": 5.667}, "HSE06": {"a": 5.701}, "PBEsol": {"a": 5.64}}, "sites_in_r²SCAN": [["Zn", "4a", 0.0, 0.0, 0.0], ["Se", "4c", 0.25, 0.25, 0.25]], "starting_structure": "a measured one from the Crystallography Open Database"}, "the_guest's_place_in_r²SCAN_as_fractions_of_the_cell": [0.0, 0.0, 0.0], "nearby_atoms_in_r²SCAN_in_Å_from_the_guest_with_x_along_a_and_y_in_the_plane_of_a_and_b": [["In", 0.0, 0.0, 0.0], ["Se", 1.5, 1.5, 1.49], ["Se", -1.49, -1.49, 1.49], ["Se", -1.49, 1.5, -1.5], ["Se", 1.5, -1.49, -1.5], ["Zn", 2.89, 2.89, -0.04], ["Zn", -2.89, -2.89, -0.04], ["Zn", -2.88, -0.03, -2.89], ["Zn", 0.04, 2.89, -2.89], ["Zn", 2.89, -0.03, 2.89], ["Zn", 0.04, -2.89, 2.89], ["Zn", 2.89, -2.89, 0.03], ["Zn", -0.03, -2.89, -2.89], ["Zn", 2.89, 0.04, -2.89], ["Zn", -2.88, 2.89, 0.03], ["Zn", -2.89, 0.04, 2.89], ["Zn", -0.03, 2.89, 2.89]]}, "notes": {"on all the methods": ["These values are for this defect alone, spread at random, with no clusters or precipitates. The higher concentrations may be far more than the crystal can dissolve.", "A charged defect comes with free carriers or with other defects that balance its charge, and their own scattering is left out, as is any heat that carriers conduct. For a shallow dopant, the free carriers can scatter more than the dopant does.", "The charge's pull on the ions is included only within the supercell. In 16 tests in r²SCAN, carrying it on to 11 Å by Coulomb's law typically raised the added resistivity by about 10% (from −4 to +21%), so it's probably a little low here, unless other charges screen that pull. The rates at the lowest frequencies typically rose by half, and at most nearly threefold, while some others fell. In 56 more tests it moved the lowest resonance by over 10% in about a tenth, and at most by a factor of two.", "Spin–orbit coupling is left out.", "In r²SCAN, the added resistivity at 1e20 per cm³ changes by 1.6% without the finest mesh of wavevectors, by relaxation times, and by 12% if the second neighbours' own force constants come from the strain alone.", "The pure crystal's own force constants and scattering rates were calculated once beforehand, in 722 core-hours, which the runs below leave out.", "VASP prints its BRMIX warning once in a charged cell's first, rough run, since that starts from neutral atoms' density. That one is harmless."]}, "run_times": ["r²SCAN relaxation in VASP, 2 runs (64 to 216 atoms): 1,266 to 8,824 s each on 32 vCPUs (AMD EPYC, Intel Xeon).", "r²SCAN relaxation in VASP (64 atoms): 183 s on 16 vCPUs (AMD EPYC).", "r²SCAN force constants in VASP, 2 runs (64 atoms): 805 to 1,065 s each on 16 vCPUs (AMD EPYC).", "the change in the force constants, and the supercell's stability, 8 runs: 1 to 3 s each on 4 vCPUs (AMD EPYC, Intel Xeon).", "r²SCAN force constants in VASP, 2 runs (216 atoms): 4,929 to 7,381 s each on 32 vCPUs (AMD EPYC, Intel Xeon).", "the T-matrix, and the Boltzmann equation in phono3py, 3 runs: 282 to 367 s each on 16 vCPUs (Intel Xeon).", "the scattering's phase shifts, for any resonances, 3 runs: 93 to 101 s each on 16 vCPUs (AMD EPYC, Intel Xeon).", "HSE06 relaxation in VASP (64 atoms): 1,013 s on 32 vCPUs (AMD EPYC).", "HSE06 force constants in VASP, 2 runs (64 atoms): 1,583 to 1,625 s each on 32 vCPUs (AMD EPYC).", "PBEsol relaxation in VASP (64 atoms): 341 s on 16 vCPUs (AMD EPYC).", "PBEsol force constants in VASP (64 atoms): 626 s on 16 vCPUs (AMD EPYC)."]}